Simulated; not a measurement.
{"formula": "SrMoO4", "space_group": "I4_1/a", "property": "sound speeds, the Debye temperature, and rough estimates of the thermal conductivity", "method": {"name": "Christoffel's equation for sound, starting from the crystal as relaxed in LAK", "program": "VASP 6.6.1", "run_in": "LAK", "by_quantity": ["Debye temperature, longitudinal speed of sound, transverse speed of sound: LAK, from the elastic constants"], "in_general": "The elastic constants, from strained cells in the ground state's own method, give the speeds and the Debye temperature. Cahill's model gives the conductivity of a glass, and Slack's formula a rough one for the crystal, with no scattering calculated and the anharmonicity guessed from Poisson's ratio. In our test on 51 measured crystals, with r²SCAN's elastic constants, Slack's was typically off by a factor of 2.6, either way. The ground state's own program gives the stresses. Our own scripts fit the elastic constants to them, and apply the published formulas."}, "values": {"longitudinal_sound_speed_of_a_polycrystal_in_km/s": 5.3, "shear_sound_speed_of_a_polycrystal_in_km/s": 2.87, "Debye_mean_of_the_sound_speeds_in_km/s": 3.19, "highest_sound_speed_in_any_direction_in_km/s": 5.81, "lowest_sound_speed_in_any_direction_in_km/s": 2.33, "acoustic_impedance_of_a_polycrystal_in_MRayl": 24.5, "Debye_temperature_from_the_elastic_constants_in_K": 386, "least_lattice_thermal_conductivity_at_300_K_by_Cahill's_model_in_W/(m_K)": 0.91, "lattice_thermal_conductivity_at_300_K_by_Slack's_formula_in_W/(m_K)": 3.9}, "structure": {"origin_choice": 2, "cell": {"a": 5.436, "c": 12.073}, "sites": [["Sr", "4a", 0, 0.25, 0.125], ["Mo", "4b", 0, 0.25, 0.625], ["O", "16f", 0.1375, 0.0138, 0.7061]], "relaxed_in": "LAK", "starting_structure": "a measured one from the Crystallography Open Database"}, "notes_on_the_results": {"notes": ["Sound, from the elastic constants by VASP's LAK: in a polycrystal 5.30 km/s lengthwise and 2.87 in shear, from a bulk modulus of 79.0 GPa, a shear modulus of 38.1 GPa and a density of 4.61 g/cm³. Its acoustic impedance is 24.5 MRayl.", "The three waves' speeds in km/s are 5.37, 3.21 and 2.92 along a; 4.96, 2.92 and 2.92 along c. Over all directions they range from 2.33 to 5.81.", "Debye temperature: 386 K, from a mean speed of 3.19 km/s, which is over the single crystal's directions and weights the slowest waves most.", "Cahill's model gives 0.91 W/(m K) at 300 K for the conductivity that its lattice would have as a glass, which is roughly the least that it could have.", "Slack's formula gives 3.9 W/(m K) at 300 K, for 12 atoms in the primitive cell and a Grüneisen parameter of 1.73, which is only guessed from Poisson's ratio, 0.29. No scattering of phonons was calculated."]}, "run_times": {"this_calculation": ["The learned potential PET-OMat, finite-difference Hessian to precondition DFT's relaxation, 5 runs (12 atoms): 8 to 10 s each on 4 vCPUs (AMD EPYC), summing to 48 s.", "VASP, LAK relaxation in a fixed cell for the elastic constants, 5 runs (12 atoms, 128 k-points): from 3.7 min (3 steps) to 7.8 min (4 steps) on 16 vCPUs, summing to 27 min.", "Together these used 7.2 vCPU-hours."]}}